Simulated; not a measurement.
{"formula": "AgBi2CuO2S2", "space_group": "P-4m2", "property": "Pockels effect", "method": {"name": "r²SCAN perturbation theory for χ⁽²⁾, the Raman tensors, the Born charges and the vibrations at Γ, in a clamped cell at 0 K and at low optical frequency", "program": "The DFT code, with our own scripts for combining those by Veithen, Gonze and Ghosez's formula", "known_error": "In our tests of χ⁽²⁾, from which the electrons' part follows, on CdTe, ZnGeP₂, GaAs and ZnO, whose gaps in r²SCAN are under 1.5 eV, the largest entries were 1.2, 1.2, 1.35 and 3.2 times those measured with infrared light (ZnO's by Zu et al., arXiv:2304.14532), and a smaller entry was far rougher."}, "notes": ["The electrons' response keeps r²SCAN's own gap, which is about 0.9 eV on its k-mesh, though a mesh can miss the band edges. The electrons' part of r doesn't rest on the vibrations, and is given for its own best directions.", "Copper's filled 3d levels lie too high in r²SCAN, which often makes the gap far too narrow, so the electrons' response may be several times too large.", "If spin–orbit coupling, which this response leaves out, makes the real gap narrower than r²SCAN's is without it, the electrons' response is probably larger, and if it closes or inverts the gap these values don't hold.", "The tests that give the known error had no compound of Bi.", "The remaining notes are on the crystal's structure and ground state.", "r²SCAN binds monovalent Cu in oxides too weakly against divalent Cu and the metal, by about 0.1 eV for each Cu atom in our test against measurement. So it makes Cu₂O unstable against CuO and Cu, though the real one is stable.", "The ground state's two gaps alone don't show whether spin–orbit coupling has inverted the bands.", "r²SCAN puts Cu's and Ag's filled d levels too high, so such a compound's gap is typically 0.6 to 1.1 eV too narrow, and can close.", "With spin–orbit coupling a gap in r²SCAN is usually too narrow, unless the bands are inverted, so it needn't be nearer the real one than the gap without."], "values": {"largest_r_pm_per_V": null, "largest_n3r_pm_per_V": null, "largest_n3r_over_the_permittivity_along_the_field_pm_per_V": null, "largest_electrons_part_pm_per_V": 0.42, "refractive_indices_for_light_polarised": {"across c": 3.233, "along c": 3.068}}, "structure": {"cell": {"a": 3.895, "c": 8.968}, "sites": [["Ag", "1a", 0, 0, 0], ["Bi", "2g", 0, 0.5, 0.3595], ["Cu", "1b", 0.5, 0.5, 0], ["O", "1c", 0.5, 0.5, 0.5], ["O", "1d", 0, 0, 0.5], ["S", "2g", 0, 0.5, 0.8153]], "relaxed_in": "r²SCAN", "starting_structure": "a calculated one from the Open Quantum Materials Database"}, "ground_state": {"method": "r²SCAN", "program": "dft", "energy_above_hull_meV_per_atom": 38, "magnetic_order": "none"}, "notes_on_the_results": {"notes": ["No r is given. A vibration at Γ is imaginary, at 96i cm⁻¹, so in r²SCAN the crystal would distort, unless zero-point motion or heat holds it. The ions' response is given only at a minimum. That vibration's kinetic energy is 72% S and 13% Cu. Moving the atoms along the vibration at 96i cm⁻¹ would lower the space group to Pm or C2, or further, depending on how its components are combined."]}, "run_times": {"this_property": ["r²SCAN DFPT Raman tensors and χ⁽²⁾ with their ground state (8 atoms, 108 k-points, 605-point k-mesh for the density and further k-points of its own for the field's response): 2.8 min on 16 vCPUs (AMD EPYC).", "r²SCAN DFPT Γ-point phonons, permittivity and Born charges with their ground state (8 atoms, 192 k-points, further k-points of its own for the field's response): 60 s on 16 vCPUs (Intel Xeon).", "Together these used 61 vCPU-minutes."]}}